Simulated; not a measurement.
{"fragment": "CH3O", "formula": "CH3O", "face": "Ir(100)", "about": "Part of a network of reactions for the thermal atomic layer deposition of Ir on itself. The slab was cut from the crystal at rev-vdW-DF2's lattice (a = 3.859 Å), and is 7.7 Å thick, with its lowest 60% of atoms held. In rev-vdW-DF2 its surface energy is 22% above that of the lowest face that was tried, (111). In rev-vdW-DF2's tests of this slab with Cl, CO and an adatom, a finer k-mesh than the energies' moved an energy of adsorption by up to 0.009 eV (0.5%), a wider cell (where the site was the same) by 0.02 eV (0.9%), and more held layers by 0.06 eV (3.3%), where the percentages are of those energies' mean size. This face is as it was cut. A real clean Ir(100) takes on a denser, nearly hexagonal top layer, which many adsorbates undo, and which wasn't calculated.", "method": "Plane-wave PAW DFT. rev-vdW-DF2 made the structures and vibrations, from starts that learned potentials proposed, and r²SCAN+rVV10, optB88-vdW and RPBE are single points on those structures. optB88-vdW is close kin to rev-vdW-DF2, so their agreement shows little, and RPBE has no dispersion, so it binds large fragments too weakly. A star marks what is adsorbed. Each fragment is alone in its cell on a clean face, where a film that grows is crowded and rough. Energies are electronic, with no zero-point energy unless they say so. The slab is Ir80, with its lowest 48 atoms held, in a cell of 1.19 nm² by 25 Å, with a dipole correction. Its k-mesh is 2×2 shifted for structures and 3×3 shifted for energies, which are extrapolated from a Gaussian smearing of 0.2 eV. Each energy had a search for lower electronic states. rev-vdW-DF2's also tested for a magnet, and the other methods have spin only where it found one. Free molecules and solids were relaxed in rev-vdW-DF2 too, in cells and meshes of their own, and each method has one cutoff for them and the slab. Atoms count as bonded within 1.22 times the sum of their covalent radii plus 0.1 Å, and hollows of different stacking aren't told apart. Wavenumbers are with the slab held still, so by the reduced mass the stretch of a bond to one of its atoms is too low, by up to about half where that atom is much the lighter.", "search": "The learned potential PET-MAD relaxed 40 starts, which were made by docking it at random sites. It then tried 16 changes to the lowest. Another learned potential relaxed 96 more starts. DFT relaxed 3 of the proposed structures.", "known_errors": ["Against 9 binding energies of H, O and small molecules on Ru, Rh and Ir, derived from measurements, the mean absolute error was 0.33 eV (29% of the mean size) in rev-vdW-DF2, 0.49 (43%) in r²SCAN+rVV10, 0.33 (29%) in optB88-vdW and 0.29 (25%) in RPBE. In rev-vdW-DF2, all of them were too strong. RPBE's error is mostly that of NH₃ and two alkanes, which it binds too weakly or not at all. In rev-vdW-DF2, 7 differences between them of over 0.2 eV (0.61 on average) were 25% off, and 100% had the right sign. So rev-vdW-DF2 missed our pass mark (0.2 eV and 25%, with differences under 50% off and 85% right in sign). Trends between faces are barely tested. No measured case had a halogen, a precursor or a large ligand, or was on Mo or a compound.", "A random 75 early fragments were searched again, about three times as hard and from another seed. In rev-vdW-DF2 that found a state over 0.1 eV lower (3% of a mean formation energy) in 6 of them, by at most 0.8 eV. The larger ones among them had had about 50 to 65 starts on PET-MAD, where later ones have 112."], "first_starts_that_became_something_else_on_PET-MAD": {"HCO* + 2 H*": 2}, "formation_energy_eV": {"reaction": "CH4(g) + H2O(g) → CH3O* + 1.5 H2(g)", "rev-vdW-DF2": 0.59, "r²SCAN+rVV10": 0.53, "optB88-vdW": 0.51, "RPBE": 1.4, "range": "0.89 eV, 117% of their mean size (0.08 eV without RPBE)", "signs": "agree"}, "in_rev-vdW-DF2": {"bonded": "O to 2 Ir", "bonds_to_the_slab_Å": {"O5–Ir(s)": [2.08, 2.09]}, "own_bonds_Å": {"C1–H2": 1.1, "C1–H3": 1.11, "C1–H4": 1.1, "C1–O5": 1.43}, "bader_charge_e": -0.38, "bader_charges_e": {"C1": 0.46, "H2": 0.04, "H3": 0.03, "H4": 0.04, "O5": -0.94}, "work_function_eV": {"clean": 5.81, "with_it": 5.34}, "d_band_centre_of_the_bonded_atoms_when_clean_eV": -2.02, "largest_move_of_a_slab_atom_Å": 0.11, "wavenumbers_cm-1": "99 135 174 254 346 382 966 1100 1129 1392 1407 1412 2850 2970 3017", "poses_and_their_eV_above_it_on_the_structures_mesh": [["O to 2 Ir", 0.0], ["O to 1 Ir", 0.4]], "structure_Å": "C1 0.00 0.00 2.72; H2 0.20 -0.91 3.31; H3 -1.06 0.01 2.39; H4 0.21 0.90 3.31; O5 0.88 0.00 1.59; Ir(s) 0.76 -1.44 0.08; Ir(s) 0.76 1.43 0.08"}, "run_times": ["a search for a fragment's poses with the learned potential PET-MAD (85 atoms): 206 s on 16 vCPUs (AMD EPYC).", "relaxations with a learned potential, and not DFT (85 atoms): 5 s on one shared H100.", "rev-vdW-DF2 relaxation of a slab, 4 runs (80 to 85 atoms): 58 to 566 s each on 16 vCPUs (AMD EPYC, Intel Xeon).", "rev-vdW-DF2 single point on a slab, with a search for lower electronic states, 3 runs (80 to 85 atoms): 29 to 890 s each on 16 vCPUs (AMD EPYC, Intel Xeon).", "r²SCAN+rVV10 single point on a slab, with a search for lower electronic states, 2 runs (80 to 85 atoms): 193 to 903 s each on 16 vCPUs (AMD EPYC, Intel Xeon).", "optB88-vdW single point on a slab, with a search for lower electronic states, 2 runs (80 to 85 atoms): 49 to 100 s each on 16 vCPUs (AMD EPYC).", "RPBE single point on a slab, with a search for lower electronic states, 2 runs (80 to 85 atoms): 50 to 56 s each on 16 vCPUs (AMD EPYC).", "rev-vdW-DF2 force constants of an adsorbate by finite differences in the DFT code (85 atoms): 883 s on 16 vCPUs (Intel Xeon)."]}